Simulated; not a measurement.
{"series": "Ions by the loss of X from BeX2, in the gas", "what_changes": "the ligand X", "about": "These values are gathered from the members' own records, and the series may have further members that aren't given here. A pair of members is compared in the methods that have both. The methods disagree on it if two put it in opposite orders, each by more than any stated margin, and it's otherwise too close to tell if one is within that margin. Signs are counted likewise. A percentage is null where the mean size is within the margin. Agreement between methods doesn't show that they're right.", "quantities": [{"quantity": "the threshold at 0 K of dissociative attachment, with the electron on what is lost, in eV", "methods_and_checks": ["A threshold is the least energy that an electron has to bring for the parts at rest, with no barrier or resonance calculated, and a negative one means that the step gives out energy. Single points in PySCF, in a triple-zeta basis with diffuse functions (quadruple zeta for CCSD(T)), on ωB97X-D3(BJ) structures, with a shared spin–orbit shift and, unless the value is vertical, zero-point energy. A member may never have been made. Each ion has the lowest form that any start reached. Other isomers weren't searched for, and may lie lower. Thresholds of attachment aren't checked against measurements."], "members": [{"member": "e⁻ + BeH2 → BeH + H⁻ (X = H)", "ωB97M-V": 3.35, "PBE0-D3(BJ)": 3.18, "r²SCAN-D4": 3.09, "B2GP-PLYP-D3(BJ)": 3.36, "CCSD(T)": 3.27}, {"member": "e⁻ + BeMe2 → BeMe + CH3⁻ (X = Me)", "ωB97M-V": 4.09, "PBE0-D3(BJ)": 3.92, "r²SCAN-D4": 3.81, "B2GP-PLYP-D3(BJ)": 3.93, "CCSD(T)": 3.95}, {"member": "e⁻ + BeF2 → BeF + F⁻ (X = F)", "ωB97M-V": 3.86, "PBE0-D3(BJ)": 3.69, "r²SCAN-D4": 3.69, "B2GP-PLYP-D3(BJ)": 3.73, "CCSD(T)": 3.92}, {"member": "e⁻ + BeCl2 → BeCl + Cl⁻ (X = Cl)", "ωB97M-V": 2.08, "PBE0-D3(BJ)": 1.91, "r²SCAN-D4": 1.87, "B2GP-PLYP-D3(BJ)": 1.94, "CCSD(T)": 2.05}, {"member": "e⁻ + BeBr2 → BeBr + Br⁻ (X = Br)", "ωB97M-V": 1.63, "PBE0-D3(BJ)": 1.46, "r²SCAN-D4": 1.41, "B2GP-PLYP-D3(BJ)": 1.49, "CCSD(T)": 1.57}, {"member": "e⁻ + BeI2 → BeI + I⁻ (X = I)", "ωB97M-V": 1.1, "PBE0-D3(BJ)": 0.97, "r²SCAN-D4": 0.89, "B2GP-PLYP-D3(BJ)": 1.0, "CCSD(T)": 1.03}, {"member": "e⁻ + Be(OH)2 → Be(OH) + OH⁻ (X = OH, hydroxo)", "ωB97M-V": 4.26, "PBE0-D3(BJ)": 4.09, "r²SCAN-D4": 4.03, "B2GP-PLYP-D3(BJ)": 4.11, "CCSD(T)": 4.2}], "agreement": {"margin": 0.05, "all methods": {"on_each_member's_sign": {"agree": 7, "disagree": 0}, "on_each_pair's_order": {"agree": 20, "disagree": 0, "too_close_to_tell": 1}}, "PBE0-D3(BJ) against ωB97M-V": {"on_each_member's_sign": {"agree": 7, "disagree": 0}, "on_each_pair's_order": {"agree": 21, "disagree": 0}, "mean_difference": -0.164, "mean_absolute_difference_as_percent_of_the_mean_size": 5.6, "mean_absolute_difference_in_changes_between_members_as_percent_of_their_mean_size": 0.7}, "r²SCAN-D4 against ωB97M-V": {"on_each_member's_sign": {"agree": 7, "disagree": 0}, "on_each_pair's_order": {"agree": 21, "disagree": 0}, "mean_difference": -0.226, "mean_absolute_difference_as_percent_of_the_mean_size": 7.8, "mean_absolute_difference_in_changes_between_members_as_percent_of_their_mean_size": 2.8}, "B2GP-PLYP-D3(BJ) against ωB97M-V": {"on_each_member's_sign": {"agree": 7, "disagree": 0}, "on_each_pair's_order": {"agree": 21, "disagree": 0}, "mean_difference": -0.116, "mean_absolute_difference_as_percent_of_the_mean_size": 4.1, "mean_absolute_difference_in_changes_between_members_as_percent_of_their_mean_size": 3.8}, "CCSD(T) against ωB97M-V": {"on_each_member's_sign": {"agree": 7, "disagree": 0}, "on_each_pair's_order": {"agree": 20, "disagree": 0, "too_close_to_tell": 1}, "mean_difference": -0.0543, "mean_absolute_difference_as_percent_of_the_mean_size": 2.5, "mean_absolute_difference_in_changes_between_members_as_percent_of_their_mean_size": 4.4}}}, {"quantity": "the threshold at 0 K of dissociative ionisation, in eV", "methods_and_checks": ["A threshold is the least energy that an electron has to bring for the parts at rest, with no barrier or resonance calculated, and a negative one means that the step gives out energy. Single points in PySCF, in a triple-zeta basis with diffuse functions (quadruple zeta for CCSD(T)), on ωB97X-D3(BJ) structures, with a shared spin–orbit shift and, unless the value is vertical, zero-point energy. A member may never have been made. Each ion has the lowest form that any start reached. Other isomers weren't searched for, and may lie lower. The check that follows covers only the members that are marked as within it. On 16 measured thresholds of dissociative ionisation (of halomethanes, three hydrides and three carbonyls), ωB97M-V is off by a mean of 0.25 eV (2.1%), which passes the limit of 3% that was set beforehand, as do its trends."], "members": [{"member": "e⁻ + BeMe2 → BeMe⁺ + CH3 + 2 e⁻ (X = Me)", "ωB97M-V": 11.77, "PBE0-D3(BJ)": 11.78, "r²SCAN-D4": 11.61, "B2GP-PLYP-D3(BJ)": 11.73, "CCSD(T)": 11.85}, {"member": "e⁻ + BeF2 → BeF⁺ + F + 2 e⁻ (X = F)", "ωB97M-V": 16.12, "PBE0-D3(BJ)": 16.11, "r²SCAN-D4": 16.13, "B2GP-PLYP-D3(BJ)": 16.19, "CCSD(T)": 16.27}, {"member": "e⁻ + BeCl2 → BeCl⁺ + Cl + 2 e⁻ (X = Cl)", "ωB97M-V": 14.17, "PBE0-D3(BJ)": 14.22, "r²SCAN-D4": 14.21, "B2GP-PLYP-D3(BJ)": 14.15, "CCSD(T)": 14.25}, {"member": "e⁻ + BeBr2 → BeBr⁺ + Br + 2 e⁻ (X = Br)", "ωB97M-V": 13.22, "PBE0-D3(BJ)": 13.35, "r²SCAN-D4": 13.36, "B2GP-PLYP-D3(BJ)": 13.26, "CCSD(T)": 13.35}, {"member": "e⁻ + BeI2 → BeI⁺ + I + 2 e⁻ (X = I)", "ωB97M-V": 12.13, "PBE0-D3(BJ)": 12.29, "r²SCAN-D4": 12.25, "B2GP-PLYP-D3(BJ)": 12.17, "CCSD(T)": 12.22}, {"member": "e⁻ + Be(OH)2 → Be(OH)⁺ + OH + 2 e⁻ (X = OH, hydroxo)", "ωB97M-V": 14.03, "PBE0-D3(BJ)": 14.01, "r²SCAN-D4": 13.99, "B2GP-PLYP-D3(BJ)": 14.08, "CCSD(T)": 14.18}], "agreement": {"margin": 0.05, "all methods": {"on_each_member's_sign": {"agree": 6, "disagree": 0}, "on_each_pair's_order": {"agree": 15, "disagree": 0}}, "PBE0-D3(BJ) against ωB97M-V": {"on_each_member's_sign": {"agree": 6, "disagree": 0}, "on_each_pair's_order": {"agree": 15, "disagree": 0}, "mean_difference": 0.0533, "mean_absolute_difference_as_percent_of_the_mean_size": 0.5, "mean_absolute_difference_in_changes_between_members_as_percent_of_their_mean_size": 4.7}, "r²SCAN-D4 against ωB97M-V": {"on_each_member's_sign": {"agree": 6, "disagree": 0}, "on_each_pair's_order": {"agree": 15, "disagree": 0}, "mean_difference": 0.0183, "mean_absolute_difference_as_percent_of_the_mean_size": 0.6, "mean_absolute_difference_in_changes_between_members_as_percent_of_their_mean_size": 7.0}, "B2GP-PLYP-D3(BJ) against ωB97M-V": {"on_each_member's_sign": {"agree": 6, "disagree": 0}, "on_each_pair's_order": {"agree": 15, "disagree": 0}, "mean_difference": 0.0233, "mean_absolute_difference_as_percent_of_the_mean_size": 0.3, "mean_absolute_difference_in_changes_between_members_as_percent_of_their_mean_size": 2.6}, "CCSD(T) against ωB97M-V": {"on_each_member's_sign": {"agree": 6, "disagree": 0}, "on_each_pair's_order": {"agree": 15, "disagree": 0}, "mean_difference": 0.113, "mean_absolute_difference_as_percent_of_the_mean_size": 0.8, "mean_absolute_difference_in_changes_between_members_as_percent_of_their_mean_size": 2.1}}}, {"quantity": "the threshold at 0 K of dissociative attachment, with the electron on what remains, in eV", "methods_and_checks": ["A threshold is the least energy that an electron has to bring for the parts at rest, with no barrier or resonance calculated, and a negative one means that the step gives out energy. Single points in PySCF, in a triple-zeta basis with diffuse functions (quadruple zeta for CCSD(T)), on ωB97X-D3(BJ) structures, with a shared spin–orbit shift and, unless the value is vertical, zero-point energy. A member may never have been made. Each ion has the lowest form that any start reached. Other isomers weren't searched for, and may lie lower. Thresholds of attachment aren't checked against measurements."], "members": [{"member": "e⁻ + BeMe2 → BeMe⁻ + CH3 (X = Me)", "ωB97M-V": 3.49, "PBE0-D3(BJ)": 3.36, "r²SCAN-D4": 3.27, "B2GP-PLYP-D3(BJ)": 3.41, "CCSD(T)": 3.33}, {"member": "e⁻ + BeF2 → BeF⁻ + F (X = F)", "ωB97M-V": 6.06, "PBE0-D3(BJ)": 5.94, "r²SCAN-D4": 6.09, "B2GP-PLYP-D3(BJ)": 6.15, "CCSD(T)": 6.17}, {"member": "e⁻ + BeCl2 → BeCl⁻ + Cl (X = Cl)", "ωB97M-V": 4.43, "PBE0-D3(BJ)": 4.38, "r²SCAN-D4": 4.49, "B2GP-PLYP-D3(BJ)": 4.4, "CCSD(T)": 4.35}, {"member": "e⁻ + BeBr2 → BeBr⁻ + Br (X = Br)", "ωB97M-V": 3.52, "PBE0-D3(BJ)": 3.58, "r²SCAN-D4": 3.7, "B2GP-PLYP-D3(BJ)": 3.58, "CCSD(T)": 3.5}, {"member": "e⁻ + BeI2 → BeI⁻ + I (X = I)", "ωB97M-V": 2.53, "PBE0-D3(BJ)": 2.66, "r²SCAN-D4": 2.71, "B2GP-PLYP-D3(BJ)": 2.63, "CCSD(T)": 2.5}, {"member": "e⁻ + Be(OH)2 → Be(OH)⁻ + OH (X = OH, hydroxo)", "ωB97M-V": 5.1, "PBE0-D3(BJ)": 4.96, "r²SCAN-D4": 5.02, "B2GP-PLYP-D3(BJ)": 5.16, "CCSD(T)": 5.13}], "agreement": {"margin": 0.05, "all methods": {"on_each_member's_sign": {"agree": 6, "disagree": 0}, "on_each_pair's_order": {"agree": 14, "disagree": 0, "too_close_to_tell": 1}}, "PBE0-D3(BJ) against ωB97M-V": {"on_each_member's_sign": {"agree": 6, "disagree": 0}, "on_each_pair's_order": {"agree": 14, "disagree": 0, "too_close_to_tell": 1}, "mean_difference": -0.0417, "mean_absolute_difference_as_percent_of_the_mean_size": 2.5, "mean_absolute_difference_in_changes_between_members_as_percent_of_their_mean_size": 8.5}, "r²SCAN-D4 against ωB97M-V": {"on_each_member's_sign": {"agree": 6, "disagree": 0}, "on_each_pair's_order": {"agree": 14, "disagree": 0, "too_close_to_tell": 1}, "mean_difference": 0.025, "mean_absolute_difference_as_percent_of_the_mean_size": 3.0, "mean_absolute_difference_in_changes_between_members_as_percent_of_their_mean_size": 12.0}, "B2GP-PLYP-D3(BJ) against ωB97M-V": {"on_each_member's_sign": {"agree": 6, "disagree": 0}, "on_each_pair's_order": {"agree": 14, "disagree": 0, "too_close_to_tell": 1}, "mean_difference": 0.0333, "mean_absolute_difference_as_percent_of_the_mean_size": 1.7, "mean_absolute_difference_in_changes_between_members_as_percent_of_their_mean_size": 5.4}, "CCSD(T) against ωB97M-V": {"on_each_member's_sign": {"agree": 6, "disagree": 0}, "on_each_pair's_order": {"agree": 14, "disagree": 0, "too_close_to_tell": 1}, "mean_difference": -0.025, "mean_absolute_difference_as_percent_of_the_mean_size": 1.7, "mean_absolute_difference_in_changes_between_members_as_percent_of_their_mean_size": 7.2}}}]}